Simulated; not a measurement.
{"formula": "Sc6CrGa2", "space_group": "P-62m", "property": "orbital make-up of the electronic states", "method": {"name": "r²SCAN, with Löwdin's projections of the states", "program": "our DFT code", "known_error": "In our tests on 61 crystals, our DFT code and VASP agreed within 0.05 eV on a centre and 1 point on a share nine times in ten, but another choice of orbitals often changes a share by 10 to 60% of itself, and typically moves a centre by 0.1 eV, or by 0.3 for an early metal's d and 0.7 for a metal's p."}, "notes": ["Our DFT code projects the states on free atoms' orbitals, made orthogonal by Löwdin's method, and our own script averages over energy, so counts and shares are approximate.", "A shell's centre is the mean energy of the middle 80% of its filled states, over all its element's atoms, and its marks are the means around their 10% and 90% points. Its count includes its share of the bonds, so a formally empty shell has one too.", "Energies are from the Fermi level, and states are counted down to −17 eV. A shell may have gaps between its marks, so its centre is a mean and needn't be a level. Weight in a distant band can pull a mark far out, and the centre too.", "Densities of states are of both spins, and are converged to about 5%, except beside narrow peaks and in dips. Those at the Fermi level are averaged over about 0.1 eV, so beside a steep edge they take in its tail.", "The rest of the states lies in shells that aren't named, such as most elements' outer s, or in no orbital, as between the atoms. Most metals' empty p shells aren't projected on, so their neighbours' counts and shares take in part of that weight.", "The d shell of Sc is wide enough to take in part of the neighbours' states, so its weight in the filled states and at the Fermi level can be too high.", "The remaining notes are on the crystal's structure and ground state.", "r²SCAN puts the magnetic metals Cr, Fe and Co too low in energy beside many of their compounds, so one that has been made can seem unstable, most of all where that element is among its competing phases.", "r²SCAN can give a metal moments that are too large, or that the real one lacks, and can choose the wrong order."], "values": {"filled_shells": {"Sc 3d": {"electrons_per_atom": 1.8, "centre_eV": -1.31, "lower_mark_eV": -3.4, "upper_mark_eV": -0.4}, "Cr 3d": {"electrons_per_atom": 5.0, "centre_eV": -2.14, "lower_mark_eV": -2.7, "upper_mark_eV": -1.0}, "Ga 4s": {"electrons_per_atom": 1.3, "centre_eV": -6.28, "lower_mark_eV": -7.4, "upper_mark_eV": -3.5}, "Ga 4p": {"electrons_per_atom": 2.8, "centre_eV": -1.85, "lower_mark_eV": -3.9, "upper_mark_eV": -0.6}}, "states_at_the_fermi_level_per_eV_per_atom": 0.62, "mean_states_per_eV_per_atom_in_ranges_from_the_fermi_level": {"−1.5 to 0 eV": 0.87, "−0.3 to 0 eV": 0.41, "0 to 0.3 eV": 0.81, "0 to 1.5 eV": 1.13}, "shares_at_the_fermi_level_percent": {"Sc 3d": 73, "Ga 4p": 10, "Cr 3d": 9, "Ga 4s": 1, "the rest": 8}, "states_at_the_fermi_level_per_eV_per_atom_of_its_element": {"Sc 3d": 0.68, "Cr 3d": 0.49, "Ga 4s": 0.018, "Ga 4p": 0.27}}, "structure": {"cell": {"a": 7.885, "c": 3.558}, "sites": [["Sc", "3f", 0.3962, 0, 0], ["Sc", "3g", 0.7313, 0, 0.5], ["Cr", "1a", 0, 0, 0], ["Ga", "2d", "1/3", "2/3", 0.5]], "relaxed_in": "r²SCAN", "starting_structure": "a calculated one from the Alexandria database"}, "ground_state": {"method": "r²SCAN", "program": "our DFT code", "energy_above_hull_meV_per_atom": 53, "magnetic_order": "ferromagnetic"}, "notes_on_the_results": {"notes": ["Within 1.5 eV of the Fermi level the density of states, per eV and atom and averaged over about 0.1 eV, is highest (1.55) at +0.70 eV. Within 1.5 eV of the Fermi level it is lowest (0.39) at −0.20 eV."]}, "run_times": {"this_property": ["Our DFT code, r²SCAN single point with density of states (9 atoms, 250 k-points, 1,800-point k-mesh for the density of states, spin-polarised): 47 s on 16 vCPUs (Intel Xeon)."]}}